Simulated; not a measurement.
{"material": "Lu on BP(110)", "family": "semiconductors under one contact", "design": {"semiconductor": "BP", "face": "(110)", "contact": "Lu"}, "name": "Lu on BP(110)", "semiconductor": "BP", "semiconductor_face": "(110)", "contact": "Lu", "contact_structure": "hcp", "contact_space_group": "P6_3/mmc", "spin": "none, so any magnetic order is left out", "terminating_element": null, "segregated_element": null, "method": "Periodic cells of alternating semiconductor and contact, each with two interfaces and its own orientation of the contact, which takes the strain. The learned potential PET-MAD chose each cell's endings and arrangement. Our DFT code then relaxed all but the semiconductor's middle in r²SCAN (PAW, 480 eV). A barrier joins r²SCAN's Fermi level to the bulk's HSE06 band edges through the electrostatic potential in that middle, with spin–orbit coupling in the valence edge. It and the interface energy are means of the cell's two interfaces. The interface energy is against the bulk semiconductor and the strained contact, whose strain energy is the learned potential's, at the chemical potentials given, and against the pure element for any added atoms. A relaxation has settled once its forces are under 0.12 eV/Å and the next step promises under 0.03 eV, or once they are under 0.35 eV/Å and two steps have gained under 0.03 eV.", "check_against_measurements": {"summary": "The calculated electron barriers were compared with 84 published values, for cleanly laid metals and a few silicides on 16 semiconductors, and their difference between two semiconductors under one contact was 0.42 eV off (root mean square), or 0.38 eV without two partly finished cases. Diamond, SiC, GaN and ZnO were then set aside, as their barriers had been 0.6 to 1.2 eV off in separate checks of changing the contact, and on the other eleven it was 0.30 eV off, against 0.58 eV for predicting none, with barriers that were 0.16 eV too low on average, and nearly 0.4 eV on ZnS, ZnTe and CdTe. The difference between two contacts on one III–V crystal was worse than predicting none, and so was that between two nitrides or other such compounds on Si or Ge. On Ge, counting a later comparison, six of the seven contacts that were calculated under 0.35 eV measure 0.49 to 0.60. The ordered alloys, InAs, GaSb, AlSb, AlP, BP, BAs, BeTe, CdSe, the polar faces of CdS, compound contacts on any of these but Si and Ge, hole barriers, interface energies and the effect of changing the face are unchecked.", "properties": {"electron barrier": {"bar": "missed, with an error in a change of 0.42 eV, against a bar of 0.40 and 1.50 for predicting no change, once two partly finished cases are counted", "least_change_taken_as_resolved": "0.45 eV"}}, "failed": {"a barrier's change between two contacts on one III–V crystal": "an error in a change of 0.22 eV, against a bar of 0.40 and 0.17 for predicting no change", "a barrier's change between two nitrides or other such compounds on Si or Ge": "an error in a change of 0.36 eV, against a bar of 0.40 and 0.26 for predicting no change"}}, "known_limit": "Where our DFT code holds a lanthanide's 4f shell in the core, it uses pslibrary's PAW files with an added f projector. That projector was set by agreement with VASP, so a repeat in VASP isn't wholly independent.", "notes": ["the 4f electrons of Lu are held in the core, as for a trivalent atom", "every interface is clean and at 0 K; the search lets the outer 3 to 4 Å of each crystal mix, which for a reactive metal can take up most or all of the contact, as that may be only 11 Å thick", "the search is short and can miss the lowest arrangement, and the barriers have no image lowering or band bending", "the k-mesh is shifted to leave out the zone's centre, so states at a band's very edge aren't sampled; a negative barrier means that the Fermi level lies in the band, and its size is rough", "VASP supplied the band edges' small steps from the k-mesh to the true extrema, and the spin–orbit shift"], "caution": "Some of these results are doubtful; see the notes after them.", "electron_barrier_eV": 1.25, "hole_barrier_eV": 0.7, "hse06_band_gap_eV": 1.95, "interface_energy_J_per_m2": -1.8, "values_are": "means over the cells", "cells_without_a_result": 0, "barrier_standard_error_eV": 0.14, "barrier_standard_error_is": "from the 0.14 eV by which such a contact's cells usually scatter", "chemical_potentials_against_the_elements_eV": {"B": -0.48, "P": -0.48, "Lu": 0.0}, "cells": [{"contact_face": "(0001)", "contact_strains_percent": [5.2, 3.1], "area_angstrom2": 58.1, "formula": "B57Lu30P63", "electron_barrier_eV": 1.25, "hole_barrier_eV": 0.7, "interface_energy_J_per_m2": -1.8, "rough_electron_barriers_at_the_semiconductors_upper_and_lower_faces_from_the_field_in_its_middle_eV": [1.18, 1.32], "k_mesh": [4, 4, 1], "largest_force_eV_per_angstrom": 0.058, "relaxation_settled": true, "thickest_mixed_layer_angstrom": 3.4, "contact_atoms": 30, "contact_atoms_over_3.6_angstrom_from_the_semiconductors": 10, "structure_from_the_learned_potential": {"lattice_angstrom": [[-6.409, 0.0, 0.0], [-3.205, -9.064, 0.0], [2.656, 3.208, 39.328]], "species": ["Lu", "Lu", "Lu", "Lu", "Lu", "P", "P", "Lu", "Lu", "Lu", "P", "Lu", "Lu", "P", "B", "B", "B", "P", "P", "P", "P", "B", "B", "P", "B", "P", "B", "P", "B", "P", "B", "B", "P", "B", "P", "B", "P", "B", "P", "B", "P", "B", "P", "B", "P", "B", "P", "B", "P", "B", "P", "B", "P", "B", "P", "B", "P", "B", "P", "B", "P", "B", "P", "B", "P", "B", "P", "B", "P", "B", "P", "B", "P", "B", "P", "B", "P", "B", "P", "B", "P", "B", "P", "B", "P", "B", "P", "B", "P", "B", "P", "B", "P", "B", "P", "B", "P", "B", "P", "P", "B", "B", "P", "B", "P", "B", "P", "B", "B", "P", "B", "P", "P", "B", "P", "P", "P", "B", "B", "B", "B", "P", "Lu", "B", "P", "Lu", "Lu", "Lu", "P", "P", "Lu", "P", "P", "P", "B", "Lu", "Lu", "Lu", "Lu", "Lu", "Lu", "Lu", "Lu", "Lu", "Lu", "Lu", "Lu", "Lu", "Lu", "Lu"], "cartesian_positions_angstrom": [[-7.976, -6.883, -15.686], [-1.54, -3.204, -15.621], [-4.642, -1.584, -15.523], [-4.626, -5.107, -15.098], [-4.815, -8.731, -14.719], [-6.255, -6.644, -13.675], [-3.417, -3.145, -13.666], [-8.229, -8.439, -13.018], [-6.164, -2.611, -12.599], [-8.235, -5.181, -12.514], [-1.002, -0.179, -12.064], [-3.168, -1.568, -11.447], [-4.776, -6.56, -11.273], [-8.163, -7.68, -10.551], [-9.519, -9.039, -10.497], [-6.4, -4.574, -10.481], [-3.221, -4.597, -10.417], [-1.579, -3.483, -10.396], [-4.816, -3.453, -10.365], [-6.406, -1.105, -8.881], [-6.388, -5.688, -8.855], [-8.009, -6.785, -8.811], [-1.597, -2.258, -8.798], [-3.202, -1.132, -8.81], [-4.799, -6.792, -8.788], [-3.221, -5.668, -8.797], [-4.811, -2.264, -8.777], [-4.803, -7.924, -7.249], [-3.203, -9.061, -7.242], [-8.008, -7.936, -7.231], [-6.402, -9.054, -7.223], [-6.4, -4.529, -7.213], [-1.59, -3.4, -7.21], [-3.209, -4.509, -7.196], [-4.814, -3.39, -7.191], [-8.011, -6.803, -5.618], [-6.409, -1.125, -5.622], [-4.803, -6.806, -5.612], [-3.203, -1.126, -5.612], [-4.808, -2.258, -5.602], [-6.406, -5.674, -5.617], [-1.6, -2.261, -5.608], [-3.204, -5.664, -5.61], [-6.409, -4.532, -4.006], [-8.012, -7.931, -4.006], [-3.205, -4.532, -4.006], [-4.807, -7.931, -4.006], [-3.205, 0.0, -4.006], [-4.807, -3.399, -4.006], [0.0, 0.0, -4.006], [-1.602, -3.399, -4.006], [-4.807, -2.266, -2.403], [-6.409, -5.665, -2.403], [-1.602, -2.266, -2.403], [-3.205, -5.665, -2.403], [-4.807, -6.798, -2.403], [-3.205, -1.133, -2.403], [-8.012, -6.798, -2.403], [-6.409, -1.133, -2.403], [-3.205, 0.0, -0.801], [-4.807, -3.399, -0.801], [0.0, 0.0, -0.801], [-1.602, -3.399, -0.801], [-3.205, -4.532, -0.801], [-4.807, -7.931, -0.801], [-6.409, -4.532, -0.801], [-8.012, -7.931, -0.801], [-4.807, -6.798, 0.801], [-3.205, -1.133, 0.801], [-8.012, -6.798, 0.801], [-6.409, -1.133, 0.801], [-1.602, -2.266, 0.801], [-3.205, -5.665, 0.801], [-4.807, -2.266, 0.801], [-6.409, -5.665, 0.801], [-3.205, -4.532, 2.403], [-4.807, -7.931, 2.403], [-6.409, -4.532, 2.403], [-8.012, -7.931, 2.403], [0.0, 0.0, 2.403], [-1.602, -3.399, 2.403], [-3.205, 0.0, 2.403], [-4.807, -3.399, 2.403], [-1.602, -2.266, 4.006], [-3.205, -5.665, 4.006], [-4.807, -2.266, 4.006], [-6.409, -5.665, 4.006], [-8.012, -6.798, 4.006], [-6.409, -1.133, 4.006], [-4.807, -6.798, 4.006], [-3.205, -1.133, 4.006], [-0.004, 0.007, 5.601], [-1.604, -3.406, 5.617], [-3.207, 0.005, 5.602], [-4.809, -3.406, 5.612], [-6.411, -4.539, 5.612], [-8.018, -7.928, 5.618], [-3.206, -4.543, 5.616], [-4.808, -7.927, 5.62], [-3.205, -1.135, 7.19], [-4.815, -2.244, 7.19], [-1.601, -2.249, 7.203], [-6.416, -5.686, 7.213], [-8.017, -6.805, 7.236], [-6.413, -1.113, 7.208], [-4.811, -6.802, 7.238], [-3.209, -5.666, 7.262], [-3.221, -4.475, 8.755], [-3.203, -0.031, 8.782], [-4.817, -3.413, 8.8], [-6.42, -4.549, 8.778], [-1.623, -3.42, 8.824], [-7.986, -7.931, 8.861], [-3.208, -9.046, 8.816], [-4.825, -7.924, 8.868], [-3.232, -1.201, 10.391], [-6.437, -1.205, 10.4], [-4.847, -2.318, 10.414], [-1.614, -2.318, 10.466], [-7.846, -6.965, 10.568], [-4.938, -6.962, 10.589], [-6.394, -5.472, 10.6], [-3.244, -4.074, 11.217], [-6.395, -7.281, 11.512], [-3.165, -6.794, 11.543], [-4.846, -9.017, 12.295], [-4.858, 0.004, 12.267], [-6.385, -3.296, 12.366], [-6.449, -7.223, 13.54], [-4.411, -4.226, 13.792], [-2.661, -6.22, 14.17], [-4.31, -2.011, 13.979], [-0.201, 0.205, 14.52], [-7.79, -3.897, 14.492], [-4.871, -7.568, 14.69], [-5.959, -5.54, 15.676], [-3.697, 0.122, 15.674], [-6.464, -2.115, 15.868], [-3.32, -3.308, 16.203], [-3.69, -7.775, 16.985], [-6.322, -7.458, 18.799], [-2.087, -5.227, 18.459], [-5.372, -4.173, 18.794], [-1.878, -1.673, 18.674], [-5.06, -0.888, 18.716], [-3.372, -7.434, 20.743], [-6.807, -5.717, 21.473], [-3.147, -3.73, 21.236], [-6.51, -2.006, 21.308], [-3.129, -0.336, 21.374]]}, "structure_relaxed_in_r2scan": {"lattice_angstrom": [[-6.409, 0.0, 0.0], [-3.205, -9.064, 0.0], [2.65, 3.169, 39.538]], "species": ["Lu", "Lu", "Lu", "Lu", "Lu", "P", "P", "Lu", "Lu", "Lu", "P", "Lu", "Lu", "P", "B", "B", "B", "P", "P", "P", "P", "B", "B", "P", "B", "P", "B", "P", "B", "P", "B", "B", "P", "B", "P", "B", "P", "B", "P", "B", "P", "B", "P", "B", "P", "B", "P", "B", "P", "B", "P", "B", "P", "B", "P", "B", "P", "B", "P", "B", "P", "B", "P", "B", "P", "B", "P", "B", "P", "B", "P", "B", "P", "B", "P", "B", "P", "B", "P", "B", "P", "B", "P", "B", "P", "B", "P", "B", "P", "B", "P", "B", "P", "B", "P", "B", "P", "B", "P", "P", "B", "B", "P", "B", "P", "B", "P", "B", "B", "P", "B", "P", "P", "B", "P", "P", "P", "B", "B", "B", "B", "P", "Lu", "B", "P", "Lu", "Lu", "Lu", "P", "P", "Lu", "P", "P", "P", "B", "Lu", "Lu", "Lu", "Lu", "Lu", "Lu", "Lu", "Lu", "Lu", "Lu", "Lu", "Lu", "Lu", "Lu", "Lu"], "cartesian_positions_angstrom": [[-7.867, -6.941, -15.733], [-1.355, -3.256, -15.812], [-4.417, -1.66, -15.498], [-4.459, -5.129, -15.092], [-4.725, -8.684, -14.71], [-6.221, -6.64, -13.695], [-3.005, -3.195, -13.733], [-8.212, -8.469, -13.009], [-6.214, -2.673, -12.657], [-8.181, -5.264, -12.404], [-1.023, -0.202, -12.058], [-3.17, -1.667, -11.42], [-4.759, -6.558, -11.316], [-8.202, -7.672, -10.554], [-9.688, -8.886, -10.402], [-6.416, -4.608, -10.483], [-3.257, -4.573, -10.427], [-1.575, -3.48, -10.362], [-4.866, -3.44, -10.376], [-6.448, -1.079, -8.866], [-6.383, -5.715, -8.85], [-8.013, -6.781, -8.821], [-1.624, -2.253, -8.788], [-3.22, -1.102, -8.828], [-4.77, -6.812, -8.779], [-3.217, -5.653, -8.792], [-4.836, -2.239, -8.802], [-4.808, -7.931, -7.232], [-3.213, -9.06, -7.221], [-8.019, -7.931, -7.233], [-6.414, -9.054, -7.222], [-6.404, -4.541, -7.223], [-1.594, -3.402, -7.208], [-3.215, -4.507, -7.198], [-4.828, -3.383, -7.208], [-8.016, -6.801, -5.618], [-6.411, -1.126, -5.614], [-4.81, -6.806, -5.611], [-3.207, -1.126, -5.616], [-4.812, -2.26, -5.604], [-6.411, -5.672, -5.62], [-1.601, -2.261, -5.607], [-3.21, -5.663, -5.611], [-6.409, -4.532, -4.006], [-8.012, -7.931, -4.006], [-3.205, -4.532, -4.006], [-4.807, -7.931, -4.006], [-3.205, 0.0, -4.006], [-4.807, -3.399, -4.006], [0.0, 0.0, -4.006], [-1.602, -3.399, -4.006], [-4.807, -2.266, -2.403], [-6.409, -5.665, -2.403], [-1.602, -2.266, -2.403], [-3.205, -5.665, -2.403], [-4.807, -6.798, -2.403], [-3.205, -1.133, -2.403], [-8.012, -6.798, -2.403], [-6.409, -1.133, -2.403], [-3.205, 0.0, -0.801], [-4.807, -3.399, -0.801], [0.0, 0.0, -0.801], [-1.602, -3.399, -0.801], [-3.205, -4.532, -0.801], [-4.807, -7.931, -0.801], [-6.409, -4.532, -0.801], [-8.012, -7.931, -0.801], [-4.807, -6.798, 0.801], [-3.205, -1.133, 0.801], [-8.012, -6.798, 0.801], [-6.409, -1.133, 0.801], [-1.602, -2.266, 0.801], [-3.205, -5.665, 0.801], [-4.807, -2.266, 0.801], [-6.409, -5.665, 0.801], [-3.205, -4.532, 2.403], [-4.807, -7.931, 2.403], [-6.409, -4.532, 2.403], [-8.012, -7.931, 2.403], [0.0, 0.0, 2.403], [-1.602, -3.399, 2.403], [-3.205, 0.0, 2.403], [-4.807, -3.399, 2.403], [-1.602, -2.266, 4.006], [-3.205, -5.665, 4.006], [-4.807, -2.266, 4.006], [-6.409, -5.665, 4.006], [-8.012, -6.798, 4.006], [-6.409, -1.133, 4.006], [-4.807, -6.798, 4.006], [-3.205, -1.133, 4.006], [-0.0, 0.016, 5.593], [-1.601, -3.406, 5.616], [-3.204, 0.008, 5.598], [-4.808, -3.402, 5.613], [-6.408, -4.536, 5.606], [-8.014, -7.921, 5.619], [-3.206, -4.545, 5.628], [-4.805, -7.92, 5.621], [-3.204, -1.14, 7.181], [-4.819, -2.251, 7.197], [-1.592, -2.252, 7.206], [-6.409, -5.672, 7.211], [-8.012, -6.795, 7.239], [-6.41, -1.108, 7.191], [-4.804, -6.792, 7.242], [-3.203, -5.658, 7.278], [-3.204, -4.479, 8.8], [-3.201, -0.029, 8.768], [-4.798, -3.411, 8.794], [-6.408, -4.534, 8.778], [-1.613, -3.413, 8.811], [-7.981, -7.93, 8.852], [-3.202, -9.035, 8.79], [-4.829, -7.924, 8.858], [-3.215, -1.18, 10.358], [-6.417, -1.178, 10.343], [-4.813, -2.308, 10.414], [-1.591, -2.293, 10.453], [-7.852, -6.995, 10.587], [-4.962, -6.987, 10.604], [-6.416, -5.483, 10.548], [-3.166, -4.02, 11.354], [-6.414, -7.299, 11.538], [-3.193, -6.808, 11.533], [-4.846, -9.084, 12.258], [-4.879, -0.063, 12.241], [-6.334, -3.321, 12.244], [-6.492, -7.319, 13.546], [-4.526, -4.222, 13.96], [-2.78, -6.324, 14.185], [-4.224, -2.021, 13.961], [-0.266, 0.1, 14.518], [-7.877, -4.004, 14.224], [-4.953, -7.658, 14.717], [-6.064, -5.641, 15.716], [-3.857, 0.096, 15.67], [-6.403, -2.329, 15.688], [-3.226, -3.478, 16.174], [-3.803, -7.985, 16.976], [-6.19, -7.605, 18.958], [-2.082, -5.542, 18.493], [-5.317, -4.24, 18.871], [-1.844, -2.014, 18.723], [-5.045, -0.91, 18.813], [-3.327, -7.55, 20.89], [-6.774, -5.903, 21.679], [-3.074, -3.908, 21.321], [-6.406, -2.175, 21.395], [-2.94, -0.528, 21.502]]}}], "notes_on_the_results": {"notes": ["in cell 1 the two interfaces together are rich in the semiconductor's anions, as the search could choose among a face's endings and add atoms; a real contact with fewer to draw on could have another barrier", "the chemical potentials given are in the middle of the range that the two crystals allow; the search could add or remove atoms at those, as if from a reservoir, and the interface energy includes what that gained; had the two crystals been their only source, with pure elements left over, the same cells would give about −1.4 J/m², or less if those elements reacted in turn", "in its cell the two crystals have mixed, so the interface isn't abrupt: the barrier there is that of the mixed layer found, and not of the contact's own crystal and face, and the interface energy includes the heat of that reaction, as far as this thin cell and short search let it go"]}, "run_times": ["structure search with the learned potential PET-MAD, 2 runs (140 to 150 atoms): 680 to 877 s each on 16 vCPUs (AMD EPYC).", "r²SCAN relaxation in our DFT code (150 atoms): 1,143 s on 16 vCPUs (Intel Xeon).", "r²SCAN single point in our DFT code (150 atoms): 406 s on 16 vCPUs (AMD EPYC)."]}